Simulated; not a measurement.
{"formula": "Pb(N3)Br", "space_group": "Pnma", "property": "Bader charges", "method": {"name": "r²SCAN, with Bader's analysis of the density", "program": "our DFT code", "known_error": "In our tests on over 100 crystals, our DFT code's and VASP's mean charges of an element differed by 0.01 e in the median, and by about 0.3 e at most, in perchlorates, where our DFT code's match a calculation with all the electrons."}, "notes": ["Sites are numbered by element in the order of the structure's list, and are given only where an element's atoms differ by 0.05 e or more.", "A Bader charge is not an oxidation state: in a salt it's usually smaller, and in an alloy it also counts how the atoms share the space.", "Our own script averages the atoms' charges, and gives any maximum of the density on a bond between two like atoms of a non-metal or metalloid to those atoms.", "The values leave out spin–orbit coupling.", "The remaining notes are on the crystal's structure and ground state.", "r²SCAN makes azides too stable beside N₂. So an azide can seem stable though the real one would release energy by giving off N₂.", "Without spin–orbit coupling, the gap in r²SCAN of a halide of Tl or Pb is typically about 10% too narrow.", "With spin–orbit coupling a gap in r²SCAN is usually too narrow, so it needn't be nearer the real one than the gap without."], "values": {"mean_charges_e": {"Pb": 1.35, "N": -0.25, "Br": -0.6}, "charges_of_unlike_sites_e": {"N1": -0.38, "N2": -0.21, "N3": -0.16}, "mean_basin_volumes_Å3": {"Pb": 23.4, "N": 12.9, "Br": 33.3}}, "structure": {"cell": {"a": 7.947, "b": 4.262, "c": 11.264}, "sites": [["Pb", "4c", 0.2279, 0.25, 0.0686], ["N", "4c", 0.0019, 0.25, 0.8954], ["N", "4c", 0.0698, 0.25, 0.8009], ["N", "4c", 0.138, 0.25, 0.7104], ["Br", "4c", 0.1485, 0.25, 0.4018]], "relaxed_in": "r²SCAN", "starting_structure": "a calculated one from the Open Quantum Materials Database"}, "ground_state": {"method": "r²SCAN", "program": "our DFT code", "energy_above_hull_meV_per_atom": 303, "magnetic_order": "none"}, "run_times": {"this_property": ["Our DFT code, r²SCAN single point with Bader charges (20 atoms, 120 k-points): 28 s on 4 vCPUs (AMD EPYC)."]}}